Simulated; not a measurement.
{"formula": "Sc3CrAl3Si2", "space_group": "P-62m", "property": "Bader charges", "method": {"name": "r²SCAN, with Bader's analysis of the density", "program": "our DFT code", "known_error": "In our tests on over 100 crystals, our DFT code's and VASP's mean charges of an element differed by 0.01 e in the median, and by about 0.3 e at most, in perchlorates, where our DFT code's match a calculation with all the electrons."}, "notes": ["A Bader charge is not an oxidation state: in a salt it's usually smaller, and in an alloy it also counts how the atoms share the space.", "Our own script averages the atoms' charges, and gives any maximum of the density on a bond between two like atoms of a non-metal or metalloid to those atoms.", "Electrons between the atoms, as in an electride, count as an atom's unless the density has a maximum there.", "The remaining notes are on the crystal's structure and ground state.", "r²SCAN puts the magnetic metals Cr, Fe and Co too low in energy beside many of their compounds, so one that has been made can seem unstable, most of all where that element is among its competing phases.", "r²SCAN can give a metal moments that are too large, or that the real one lacks, and can choose the wrong order."], "caution": "The crystal's structure or ground state is in some doubt; see the notes after the results.", "structure": {"cell": {"a": 6.624, "c": 4.083}, "sites": [["Sc", "3f", 0.4221, 0, 0], ["Cr", "1a", 0, 0, 0], ["Al", "3g", 0.7548, 0, 0.5], ["Si", "2d", "1/3", "2/3", 0.5]], "relaxed_in": "r²SCAN", "starting_structure": "a calculated one from the Alexandria database"}, "values": {"mean_charges_e": {"Sc": 1.48, "Cr": -1.34, "Al": 0.65, "Si": -2.52}, "mean_basin_volumes_Å3": {"Sc": 11.6, "Cr": 21.8, "Al": 13.4, "Si": 29.1}}, "ground_state": {"method": "r²SCAN", "program": "our DFT code", "energy_above_hull_meV_per_atom": 25, "magnetic_order": "antiferromagnetic", "kind_of_order_is_decided_in_this_method": false}, "notes_on_the_results": {"notes": ["The remaining notes are on the crystal's structure and ground state.", "The magnetic order is undecided, since the lowest states are too close to rank with confidence."]}, "run_times": {"this_property": ["Our DFT code, r²SCAN single point with Bader charges (18 atoms, 384 k-points, spin-polarised): 59 s on 16 vCPUs (AMD EPYC)."]}}